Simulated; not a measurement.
{"film": "amorphous In–Sn–Zn oxide (In:Sn:Zn = 1:1:1)", "defect": "an oxygen vacancy", "series": "Oxygen vacancies in amorphous In–Sn–Zn oxide (In:Sn:Zn = 1:1:1), from site to site", "method": "Plane-wave PAW DFT in our DFT code, at the one k-point (¼, ¼, ¼) and at the film's own fixed lattice. r²SCAN found the structures, with the middle of a smooth cutoff at 330 eV in the searches and then at 540 eV. HSE06, DD-PBE0 and HISS are single points at those structures, at 510 eV. DD-PBE0 has 1/ε∞ = 0.256 of exact exchange, by the film's calculated ε∞, and HISS is a double range-separated hybrid. An even number of electrons was relaxed without spin, and then tested for a lower magnetic state in r²SCAN, but in the hybrids only at saddles with a narrow gap. \"HSE06, relaxed\" is no single point, but has each structure converged again in HSE06. At each charge DFT relaxed starting structures about the site, and for a full shell that stayed there a learned potential proposed more. The lowest form at the site was taken, which needn't be the lowest in the cell. Where hops were searched, it then settled, step by step, into any lower minimum that it reaches with its electrons kept, either over less than 0.2 eV or, if that minimum is no hop away, by a way no higher than its lowest hop. Values are for the settled form unless they say otherwise. A vacancy lies at that O site of the perfect film which is left over when all O are matched to those by the least movement, so it can move while trapped electrons stay on some of the same metals. An ionised one often settles at another site, and its main level then includes that move. Annealing, which wasn't done, would let an ionised one find lower sites and the glass close up further about it, and so raise its levels. Where no other start held two electrons, some moved metals or an O by 1 to 3 Å to make room for them, and how fast such a form arises is unknown. A formation energy has the Fermi level at the conduction edge, counts O from ½O₂ and H from ½H₂ at rest, and has Kumagai and Oba's correction for a charge's images. A level (q/q′) is the Fermi level at which those charges tie. Levels are counted from the same method's conduction edge in the perfect cell, with its atoms at rest, so a negative one is in the gap and a positive one in the band. That edge is at Γ, from a 2×2×2 mesh. Electrons that spread over more than a quarter of the atoms are the band's, and give no value. Atoms' shares and charges, lengths and harmonic wavenumbers are r²SCAN's. A free energy adds the ideal gas and three modes for each atom that comes or goes, and no other change in the film's vibrations or edges. To see whether the glass itself had relaxed, each full shell's form was undone, with any missing O put back in the best of up to 25 holes. A form one hop away wasn't, and may include such a gain. It's the end of one of the lowest few hops, and others may end lower. A metal counts as bonded to O and to H within 2.65 and 2.45 Å for In, 2.6 and 2.35 Å for Sn and 2.5 and 2.25 Å for Zn. A bond to O is broken or made if it passes that by 0.15 Å on both sides. Coordinates are in Å from the O, the vacant site, the H or the middle of two H.", "film's_making": "The film is modelled by 6 cubic and periodic cells of 150 atoms, with no surface and no hydrogen of their own. They're fully oxidised (In at +3, Sn at +4, Zn at +2), so no cation dopes them, and they have no carriers. A learned potential cooled each from a melt, at 30 K/ps from 1,900 to 700 K, at no pressure. Its cations began mixed at random, and cells so small can't show whether they would separate. 1 more of this film's cells was dropped for beginning to crystallise. r²SCAN relaxed the cells to zero pressure, though a cube keeps a shear stress, mostly of 1 to 2 GPa, and aged them: it put a vacancy (neutral, and +2) or a proton at each O, or a hydride beside each metal atom, relaxed, undid that and relaxed again, and kept forms that were over 0.04 eV lower with no O–O or metal–metal bond. A wider search can still find lower ones. A sputtered or ALD film isn't made so, and its structure may differ.", "known_errors": "A random sample of defects was repeated, across some tens of amorphous oxides of In or Sn with various other cations. At the same structures, 34 r²SCAN levels differed in VASP by 0.03 eV, and 70 formation energies by 0.05 (root mean squares; 2 and 4% of the gap). From each method's conduction edge, 136 levels lay on average 0.53 eV higher in r²SCAN than in the RPA with G₀W₀'s edge, and 0.38 higher in HSE06 (20 and 14% of G₀W₀'s gap). DD-PBE0's and HISS's differed from the RPA's by 2 and 4% of it (root mean squares), though their gaps are 19 and 23% wider. None of those was a one-electron level, or that of a hydroxyl's own search. The following tests are of the same methods in amorphous In–Ga–Zn oxides, and not in this film. At 34 sites r²SCAN's search was repeated with twice the effort and another seed. Of their 60 forms, 49 kept their energy within 0.05 eV. Seven came out lower, by up to 0.4 eV (about 30% of r²SCAN's gap), and four higher, by up to 0.75. Forms in five compositions were relaxed again in cells eight times as large, in r²SCAN at the lower cutoff and with no new search. Some bare vacancies then gave their electrons to the band, and fell by 0.4 to 1.5 eV (30% of r²SCAN's gap or more), so the small cell can hold forms that a film wouldn't. They were all three neutral ones whose filled level lay within 0.3 eV of the conduction edge, three of 13 from there to 0.7, and seven of nine at +1 within 0.6, but none of 13 deeper forms. With electrons kept at the defect, 39 levels moved by 0.05 eV (root mean square; 4% of that gap), and 81 formation energies by 0.06, but 20 others, in which more than five atoms move over 0.5 Å, by 0.18 (15%). Where the ionised vacancy barely stays at its site, how far it settles depends on the search. ", "lab_check": "Nothing that this method gives for defects in this film has been checked against measurements. Against six measured amorphous oxides with Sn or Mg, HSE06's gaps were on average 31% too narrow, and HISS's and DD-PBE0's 12 and 15% off (root mean squares). What follows is of the same method in oxides of In, Ga and Zn alone. We found no measured thermodynamic level or formation energy of this defect in an amorphous film, so those and their trends with composition are unchecked. In crystalline ZnO, each method makes the vacancy deep, with no stable +1 charge, as is observed. Its filled level's depth there was 32% (1.0 eV) less than its absorption peak's energy in HSE06, which misses our bar of 0.8 eV, and 9 to 11% less in DD-PBE0 and HISS. With no bar set, 53 neutral vacancies' filled levels in amorphous InGaZnO₄ were compared with the mean optical depths of states in two sorts of transistor, which were put down to vacancies only by comparison with DFT. On average HSE06's were 17 and 31% too shallow, DD-PBE0's 36 and 13% too deep, and HISS's within 15%. HSE06's gap of amorphous InGaZnO₄ is 21% under measured ones, and DD-PBE0's and HISS's are 8 to 9% over.", "cell": {"atoms": "In20 Sn20 Zn20 O90", "side_Å": 12.36, "film's_density_g/cm³": 6.49}, "site": "cell 3, site 132 (InSn2), an O that was chosen at random, apart from its cell's others", "that_O_in_the_perfect_film": {"its_metals_(and_how_many_O_each_has)": "Sn at 2.00 Å (6 O), Sn at 2.00 Å (6 O), In at 2.15 Å (6 O)", "Bader_charge_e": -1.3, "electron's_potential_energy_over_the_mean_at_O_eV": -0.15, "atoms_within_3.5_Å_xyz": "O 0.00 0.00 0.00; Sn -0.05 1.37 1.46; Sn -0.27 -1.88 -0.64; In -0.31 1.16 -1.78; O -0.27 -0.90 -2.44; O -0.95 2.58 -0.15; O 1.89 1.84 0.89; O -1.90 0.57 1.98; O 2.33 -0.71 1.39; O -2.37 -1.56 -0.29; O 1.87 1.54 -1.76; Zn 2.99 0.22 -0.09; O -0.05 -2.73 1.33; O 1.75 -2.47 -0.76; In -1.22 -1.34 2.59; O 0.46 0.05 3.22"}, "cell's_gap_eV": {"r²SCAN": 1.15, "HSE06": 2.19, "DD-PBE0": 2.94, "HISS": 3.1, "HSE06, relaxed": 2.28}, "calculated_static_permittivity_in_the_correction": 15.0, "charges": [{"charge": "+2", "starting_structures": "29, of which 2 went to another place or bonding", "has_settled_at_another_O_site": {"its_metals_(and_how_many_O_each_has)": "Sn at 1.99 Å (5 O), Sn at 2.08 Å (6 O), Zn at 2.19 Å (5 O)", "Bader_charge_e": -1.29, "electron's_potential_energy_over_the_mean_at_O_eV": 0.23}, "from_the_chosen_site_Å": 2.79, "film's_change": {"furthest_move": "O by 2.73 Å", "move_over_0.5_Å": "2 O", "bonds_broken": "1 In–O, 1 Sn–O and 1 Zn–O", "bonds_made": "1 In–O and 1 Sn–O"}, "atoms_within_3.5_Å_xyz": "O 0.86 0.11 1.81; Sn 0.79 1.30 -1.52; O 0.11 -0.43 -2.21; O -0.49 2.34 -0.42; Sn -2.29 -0.59 0.73; Zn 1.27 -1.85 -1.09; O 0.40 -2.44 0.42; O -1.89 -1.81 -0.78; Zn 2.68 0.36 0.96; O -2.13 1.13 1.70; O 2.49 1.59 -0.61; In -0.22 1.89 2.36; Sn 0.68 -1.96 2.30; O -2.89 0.66 -0.94; O 3.06 -1.16 -0.45; O -1.50 -1.82 2.34; In -2.21 -0.69 -2.58", "formation_energy_eV": {"r²SCAN": 2.14, "HSE06": 2.23, "DD-PBE0": 2.91, "HISS": 3.32, "HSE06, relaxed": 2.31}, "of_which_the_images'_correction_in_r²SCAN_eV": 0.38, "a_lower_form_one_hop_away": {"hop": "the vacancy moves", "barrier_in_r²SCAN_eV": 1.03, "formation_energy_eV": {"r²SCAN": 1.99, "HSE06": 2.14, "DD-PBE0": 2.82, "HISS": 3.27, "HSE06, relaxed": 2.21}}, "formation_energy_at_the_chosen_site,_before_it_settles_eV": {"r²SCAN": 3.66, "HSE06": 3.77, "DD-PBE0": 4.45, "HISS": 4.96, "HSE06, relaxed": 3.83}}, {"charge": "+1", "starting_structures": "3, of which 1 gave electrons to the conduction band", "trapped_electrons": {"of_the_highest_filled_level": "Sn with 5 O has 15% (and gains 0.36 e), Sn with 5 O has 11% (and gains 0.29 e)", "closest_of_those_metals": "Sn–Sn at 3.84 Å, against 3.87 in the perfect film"}, "film's_change": {"furthest_move": "O by 0.28 Å"}, "trapped_electrons'_Kohn–Sham_level_eV": {"r²SCAN": -0.42, "HSE06": -0.83, "DD-PBE0": -1.51, "HISS": -1.31, "HSE06, relaxed": -0.79}, "formation_energy_eV": {"r²SCAN": 3.66, "HSE06": 3.69, "DD-PBE0": 4.06, "HISS": 4.63, "HSE06, relaxed": 3.73}, "of_which_the_images'_correction_in_r²SCAN_eV": 0.11}, {"charge": "0", "starting_structures": "32", "trapped_electrons": {"of_the_highest_filled_level": "Sn with 5 O has 15% (and gains 0.64 e), Sn with 5 O has 13% (and gains 0.51 e)", "closest_of_those_metals": "Sn–Sn at 3.38 Å, against 3.87 in the perfect film"}, "film's_change": {"furthest_move": "O by 0.30 Å"}, "atoms_within_3.5_Å_xyz": "Sn -0.04 1.15 1.30; Sn -0.24 -1.70 -0.50; In -0.39 1.29 -1.90; O -0.21 -0.76 -2.33; O 1.94 1.69 0.69; O -0.98 2.50 -0.23; O 2.21 -0.73 1.44; O -1.91 0.47 1.98; O -2.39 -1.48 -0.25; O 1.77 -2.41 -0.69; Zn 3.10 0.14 0.03; O -0.02 -2.77 1.41; O 1.72 1.71 -1.95; In -1.22 -1.40 2.71; O 0.44 -0.07 3.34", "trapped_electrons'_Kohn–Sham_level_eV": {"r²SCAN": -0.62, "HSE06": -1.15, "DD-PBE0": -1.84, "HISS": -1.68, "HSE06, relaxed": -1.2}, "formation_energy_eV": {"r²SCAN": 3.45, "HSE06": 3.29, "DD-PBE0": 3.33, "HISS": 3.88, "HSE06, relaxed": 3.29}}], "level_(+2/0)_from_the_conduction_edge_eV": {"r²SCAN": 0.65, "HSE06": 0.53, "DD-PBE0": 0.21, "HISS": 0.28, "HSE06, relaxed": 0.49}, "that_level_with_the_lower_forms_one_hop_away_eV": {"r²SCAN": 0.73, "HSE06": 0.57, "DD-PBE0": 0.26, "HISS": 0.3, "HSE06, relaxed": 0.54}, "stable_charge_at_the_conduction_edge,_before_any_hop": {"r²SCAN": "+2", "HSE06": "+2", "DD-PBE0": "+2", "HISS": "+2", "HSE06, relaxed": "+2"}, "those_methods_agree_on_it": true, "levels_with_every_charge_at_the_chosen_site_eV": {"(+2/0)": {"r²SCAN": -0.11, "HSE06": -0.24, "DD-PBE0": -0.56, "HISS": -0.54, "HSE06, relaxed": -0.27}, "(+2/+1)": {"r²SCAN": 0.0, "HSE06": -0.08, "DD-PBE0": -0.39, "HISS": -0.33, "HSE06, relaxed": -0.1}, "(+1/0)": {"r²SCAN": -0.21, "HSE06": -0.4, "DD-PBE0": -0.73, "HISS": -0.75, "HSE06, relaxed": -0.44}}, "correlation_energy_U_there,_the_second_electron's_level_less_the_first's_eV": {"r²SCAN": -0.21, "HSE06": -0.33, "DD-PBE0": -0.34, "HISS": -0.42, "HSE06, relaxed": -0.34}, "notes": ["At charge +1, in r²SCAN, the highest filled level lies over the conduction edge or within 0.6 eV of it, so in a larger cell the band may take its electrons."], "note_on_the_runs": "A run of rough relaxations has up to four, with the time of all and the steps of the longest.", "run_times": ["rough r²SCAN relaxations of a search, in our DFT code, 24 runs (149 to 150 atoms): 59 to 2,358 s each on 4 vCPUs (AMD EPYC, Intel Xeon).", "relaxations with a learned potential, and not DFT, 2 runs (149 atoms): 6 to 8 s each on one shared H100.", "r²SCAN relaxation and single point, in our DFT code, 5 runs (149 to 150 atoms): 135 to 606 s each on 8 vCPUs (AMD EPYC, Intel Xeon).", "single points in HSE06, DD-PBE0, HISS, with the search for lower states, in our DFT code, 4 runs (149 atoms): 467 to 4,563 s each on 16 vCPUs (AMD EPYC, Intel Xeon).", "HSE06 relaxation and single point, in our DFT code, 4 runs (149 atoms): 461 to 1,831 s each on 16 vCPUs (AMD EPYC, Intel Xeon).", "the molecule O₂ in each method, in our DFT code (2 atoms): 66 s on one H200.", "r²SCAN force constants by finite differences, in our DFT code (150 atoms): 212 s on 8 vCPUs (AMD EPYC).", "single points in HSE06, DD-PBE0, HISS, with the search for lower states, in our DFT code (150 atoms): 46 s on one H100.", "HSE06 relaxation and single point, in our DFT code (150 atoms): 26 s on one H100.", "single points in r²SCAN, HSE06, DD-PBE0, HISS, with the search for lower states, in our DFT code (150 atoms): 4,031 s on 32 vCPUs (Intel Xeon).", "single points in HSE06, with the search for lower states, in our DFT code (150 atoms): 1,138 s on 32 vCPUs (Intel Xeon)."]}